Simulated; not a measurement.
{"material": "amorphous SiO₂/largely crystalline HfO₂ with an oxide layer of 50% Be and 50% Ge", "family": "dipole layers between amorphous silica and largely crystalline hafnia", "design": {"dopant": "Be", "codopant": "Ge", "share": 50}, "added_cations_1e14_per_cm2": {"Be": 3.63, "Ge": 3.63}, "method": "Learned potentials made this structure. NEP89 quenched the two films, and PET-MAD relaxed them, and then, with every mass set to 25 u, melted the middle of the stack at 5000 K, held it at 3200 K for 4.5 ps, cooled it to 1400 K in 9 ps and then to 100 K, and relaxed it. r²SCAN at 500 eV (PAW, Γ point, dipole correction) then relaxed it for up to 12 steps, towards 0.12 eV/Å. Atoms tagged 0 stayed where the potentials put them, and those tagged 2 moved as one body. The undoped stacks' and crystalline oxides' values were calculated beforehand in the DFT code, with the same PAW files. A threshold shift is the vacuum step of a blank, which is the same stack with a layer of HfO₂, less this stack's.", "check_against_measurements": "This method missed its check: for six elements, differences between mean shifts were 0.32 V off, where 0.25 was allowed and predicting no change gives 0.44. That supports a large change's direction, and not its size. The other quantities are unchecked. No measured shift was compared for Be. No measured shift was compared for Ge.", "limits": "There is no silicon channel, gate metal or fixed charge, and the layer was put at the interface by hand. The potentials have no explicit long-range electrostatics. PET-MAD's energies favour large dipoles more than r²SCAN's do, so it probably exaggerates differences between layers. The slab's free faces can set its gap. The melt's height is fixed by an assumed volume for each oxide, which the added thickness mostly repeats.", "note": "This is one small glass. Its step scatters from glass to glass by 0.6 to 1.2 V, depending on the layer, so only the mean of many is a prediction. A state's shares are as the DFT code divides it among the atoms, and another division would give other shares.", "zero_of_the_shifts": "The blank only adds HfO₂ to HfO₂, which should shift nothing, yet its vacuum step lies 0.26 ± 0.05 V from that of the stack with no layer, for an unknown cause. So the zero of these shifts is unsure by about that much, and those from the blank were mostly more negative than the measured ones.", "threshold_shift_of_all_cells_V": {"mean": 0.158, "standard_error": 0.072, "cells": 126, "mean_from_the_stack_with_no_layer": 0.423}, "r2SCAN": {"vacuum_step_hafnia_less_silica_eV": -1.489, "slab_gap_eV": 3.231, "highest_filled_state_shares": {"O": 0.92, "Si": 0.01, "Hf": 0.0, "Be": 0.07, "Ge": 0.0}, "lowest_empty_state_shares": {"O": 0.4, "Si": 0.0, "Hf": 0.59, "Be": 0.0, "Ge": 0.0}, "threshold_shift_V": 1.035, "largest_force_left_eV_per_angstrom": 0.098, "dopants": {"Be": {"effective_coordination_number": 2.7, "oxygen_bond_angstrom": 1.547, "share_of_its_oxygens_on_Si": 0.2, "share_of_its_oxygens_on_Hf": 0.7}, "Ge": {"effective_coordination_number": 4.17, "oxygen_bond_angstrom": 1.777, "share_of_its_oxygens_on_Si": 0.13, "share_of_its_oxygens_on_Hf": 0.8}}, "Si_O_Si_bridges": 44, "oxygens_on_one_Si": 8, "O_O_bonds": 0}, "structure_from_the_learned_potentials": {"cell_angstrom": [10.5, 10.5, 29.0], "elements": "O O Si Si Si O O O Si O O Si O O Si O Si O Si Si O O O O O Si O Si O O O O Si O Si Si O O Si O O O O Si O O O O O O Si O O Si O O O O O O Si O Si O Si Si O O O Si Si O O O O O O O Hf O O Hf O Hf O Hf Hf O Hf O Hf Hf O O Hf O O O Hf O O O O O O Hf O O Hf O O Hf O O Hf O Hf O Hf O Hf Hf Hf O Hf O Hf O O O Hf O O O O O O O O O Hf O O Hf O O Be O Be O O O Be O O O O Ge Be Ge Ge Ge O O", "tags": "11100011100110011011101000011110000000100010011110101111001111101011100022111121112122111221121122212221122111211111211112212211121212112211111211111111111111111111", "positions_angstrom": [[5.334, 10.318, 11.352], [9.411, 0.624, 11.084], [0.909, 6.895, 11.348], [5.177, 0.056, 7.139], [10.236, 8.836, 7.524], [8.065, 0.122, 8.838], [2.524, 2.945, 12.646], [2.648, 10.183, 10.585], [6.321, 2.737, 11.646], [1.141, 4.42, 7.918], [4.697, 5.555, 5.958], [1.282, 2.073, 12.092], [6.69, 9.913, 13.614], [2.021, 5.082, 5.553], [1.091, 3.98, 6.352], [1.613, 8.258, 11.871], [6.43, 9.376, 12.075], [6.965, 6.523, 7.101], [8.903, 9.952, 10.047], [4.86, 4.881, 9.771], [1.327, 6.379, 9.853], [5.476, 10.496, 8.702], [8.14, 6.715, 9.51], [4.266, 1.364, 6.739], [8.49, 2.088, 7.109], [3.159, 6.142, 6.084], [2.283, 10.496, 5.768], [5.346, 0.777, 10.072], [1.218, 5.71, 12.444], [1.436, 2.086, 10.491], [5.095, 6.353, 10.413], [9.384, 10.019, 6.728], [2.674, 8.983, 6.282], [4.204, 9.258, 6.859], [2.622, 1.268, 6.752], [8.585, 3.684, 6.765], [8.774, 4.814, 7.945], [2.877, 6.382, 7.671], [2.55, 1.126, 9.84], [6.706, 0.15, 6.532], [2.934, 7.616, 5.4], [1.292, 8.655, 7.113], [9.129, 0.612, 13.792], [8.154, 0.487, 7.26], [1.854, 2.555, 6.173], [7.757, 9.26, 11.07], [3.26, 4.638, 9.555], [3.236, 9.635, 13.355], [9.255, 4.71, 11.116], [9.471, 7.399, 7.332], [3.842, 2.747, 13.578], [7.084, 4.106, 6.174], [7.418, 6.376, 11.915], [9.055, 1.472, 12.446], [6.568, 1.764, 10.372], [5.274, 5.594, 13.033], [10.009, 3.853, 5.919], [5.543, 4.683, 8.322], [5.571, 8.049, 12.271], [9.843, 7.26, 11.35], [8.679, 6.184, 10.957], [5.713, 4.025, 10.885], [2.219, 9.726, 12.086], [2.164, 1.002, 8.311], [5.827, 6.523, 11.866], [2.068, 5.464, 8.734], [7.767, 2.505, 12.396], [4.035, 1.735, 10.014], [10.166, 8.349, 19.376], [8.352, 6.4, 7.964], [6.032, 5.204, 6.848], [10.206, 9.215, 9.105], [9.385, 3.303, 21.956], [1.88, 10.164, 21.337], [9.82, 1.924, 19.878], [7.588, 6.827, 18.16], [7.706, 9.644, 16.297], [5.649, 7.795, 15.302], [3.322, 8.564, 21.785], [1.196, 6.687, 17.671], [7.676, 3.823, 19.489], [7.268, 4.794, 17.549], [9.964, 8.648, 23.6], [5.876, 3.615, 20.627], [1.91, 1.569, 23.262], [3.091, 1.527, 21.599], [5.226, 1.296, 17.854], [5.03, 5.66, 20.869], [9.625, 0.157, 15.662], [4.139, 3.346, 21.751], [8.697, 1.385, 21.751], [0.568, 0.058, 19.603], [9.433, 0.067, 18.289], [6.821, 4.72, 22.496], [5.964, 10.496, 20.648], [1.302, 0.516, 12.578], [9.776, 6.998, 21.714], [7.223, 7.71, 23.527], [5.947, 6.584, 22.575], [1.092, 0.078, 15.448], [9.89, 10.139, 21.46], [1.515, 3.52, 21.462], [1.991, 8.615, 23.415], [6.832, 2.043, 21.461], [1.888, 9.97, 18.309], [0.637, 6.89, 23.175], [1.734, 6.779, 21.477], [2.38, 5.051, 19.669], [6.051, 7.129, 19.543], [1.021, 3.57, 17.447], [1.903, 4.995, 23.485], [1.013, 3.522, 19.477], [1.179, 4.491, 15.175], [9.22, 1.855, 16.495], [8.592, 8.687, 18.134], [4.456, 7.386, 18.246], [8.73, 5.207, 21.716], [4.039, 3.99, 14.582], [8.411, 1.942, 18.304], [3.778, 5.192, 16.738], [0.852, 6.722, 19.626], [3.034, 5.14, 21.776], [0.522, 3.352, 23.156], [3.077, 6.564, 14.44], [8.393, 8.507, 22.122], [9.906, 1.387, 23.444], [2.995, 10.291, 15.164], [10.168, 5.082, 19.958], [7.23, 8.916, 19.683], [7.39, 10.3, 22.12], [2.813, 3.562, 16.238], [9.926, 5.178, 23.496], [2.751, 8.578, 16.484], [5.407, 8.355, 21.338], [7.458, 6.764, 21.084], [2.713, 8.101, 19.872], [3.952, 6.731, 22.837], [4.318, 10.488, 22.023], [1.905, 1.687, 19.868], [5.558, 5.179, 18.609], [4.91, 5.96, 14.908], [4.632, 9.962, 18.859], [6.988, 0.775, 18.992], [0.698, 10.237, 23.05], [0.55, 7.215, 14.851], [9.094, 4.646, 16.593], [8.298, 4.829, 15.116], [10.292, 2.629, 12.508], [0.074, 4.274, 16.363], [9.036, 4.659, 13.881], [4.874, 1.855, 19.877], [6.642, 2.724, 17.362], [9.406, 4.182, 12.54], [3.266, 1.753, 14.758], [5.013, 10.464, 16.041], [5.177, 2.346, 12.768], [10.039, 8.716, 16.599], [1.057, 7.859, 16.394], [4.252, 5.822, 18.018], [6.275, 9.392, 15.266], [3.305, 8.859, 18.344], [1.515, 5.928, 14.151], [3.586, 2.221, 17.418], [6.763, 5.126, 15.643]]}, "structure_after_r2SCAN": {"cell_angstrom": [10.5, 10.5, 29.0], "elements": "O O Si Si Si O O O Si O O Si O O Si O Si O Si Si O O O O O Si O Si O O O O Si O Si Si O O Si O O O O Si O O O O O O Si O O Si O O O O O O Si O Si O Si Si O O O Si Si O O O O O O O Hf O O Hf O Hf O Hf Hf O Hf O Hf Hf O O Hf O O O Hf O O O O O O Hf O O Hf O O Hf O O Hf O Hf O Hf O Hf Hf Hf O Hf O Hf O O O Hf O O O O O O O O O Hf O O Hf O O Be O Be O O O Be O O O O Ge Be Ge Ge Ge O O", "tags": "11100011100110011011101000011110000000100010011110101111001111101011100022111121112122111221121122212221122111211111211112212211121212112211111211111111111111111111", "positions_angstrom": [[5.477, 10.468, 11.341], [9.484, 0.691, 11.01], [0.955, 6.959, 11.295], [5.177, 0.056, 7.139], [10.236, 8.836, 7.524], [8.065, 0.122, 8.838], [2.625, 3.021, 12.589], [2.764, 10.257, 10.555], [6.414, 2.808, 11.563], [1.141, 4.42, 7.918], [4.697, 5.555, 5.958], [1.381, 2.144, 12.047], [6.824, 9.955, 13.56], [2.021, 5.082, 5.553], [1.091, 3.98, 6.352], [1.66, 8.332, 11.788], [6.525, 9.45, 12.025], [6.965, 6.523, 7.101], [8.956, 9.987, 10.022], [4.872, 4.931, 9.762], [1.312, 6.428, 9.795], [5.476, 10.496, 8.702], [8.172, 6.752, 9.502], [4.266, 1.364, 6.739], [8.49, 2.088, 7.109], [3.159, 6.142, 6.084], [2.283, 10.496, 5.768], [5.424, 0.866, 10.019], [1.341, 5.765, 12.352], [1.521, 2.161, 10.45], [5.134, 6.421, 10.348], [9.384, 10.019, 6.728], [2.674, 8.983, 6.282], [4.204, 9.258, 6.859], [2.622, 1.268, 6.752], [8.585, 3.684, 6.765], [8.774, 4.814, 7.945], [2.877, 6.382, 7.671], [2.629, 1.192, 9.807], [6.706, 0.15, 6.532], [2.934, 7.616, 5.4], [1.292, 8.655, 7.113], [9.245, 0.675, 13.706], [8.154, 0.487, 7.26], [1.854, 2.555, 6.173], [7.855, 9.287, 11.058], [3.265, 4.682, 9.585], [3.33, 9.667, 13.283], [9.33, 4.768, 11.06], [9.471, 7.399, 7.332], [3.96, 2.818, 13.497], [7.084, 4.106, 6.174], [7.463, 6.418, 11.892], [9.151, 1.544, 12.367], [6.636, 1.888, 10.243], [5.3, 5.705, 12.961], [10.009, 3.853, 5.919], [5.543, 4.683, 8.322], [5.625, 8.148, 12.165], [9.889, 7.306, 11.367], [8.731, 6.236, 10.943], [5.765, 4.113, 10.873], [2.296, 9.782, 12.032], [2.164, 1.002, 8.311], [5.876, 6.613, 11.791], [2.068, 5.464, 8.734], [7.856, 2.556, 12.306], [4.107, 1.821, 9.944], [10.372, 8.421, 19.249], [8.352, 6.4, 7.964], [6.032, 5.204, 6.848], [10.206, 9.215, 9.105], [9.571, 3.367, 21.814], [2.065, 10.228, 21.195], [10.008, 1.996, 19.741], [7.766, 6.904, 18.03], [7.855, 9.708, 16.215], [5.789, 7.851, 15.245], [3.508, 8.628, 21.643], [1.353, 6.729, 17.521], [7.872, 3.901, 19.373], [7.444, 4.876, 17.437], [10.15, 8.712, 23.458], [6.062, 3.678, 20.494], [2.096, 1.633, 23.12], [3.277, 1.591, 21.457], [5.418, 1.358, 17.715], [5.209, 5.734, 20.734], [9.773, 0.22, 15.56], [4.325, 3.41, 21.609], [8.883, 1.449, 21.609], [0.761, 0.127, 19.46], [9.628, 0.143, 18.141], [7.007, 4.784, 22.354], [6.156, 10.565, 20.515], [1.399, 0.586, 12.528], [9.962, 7.062, 21.572], [7.409, 7.774, 23.385], [6.133, 6.648, 22.433], [1.239, 0.162, 15.368], [10.076, 10.203, 21.318], [1.701, 3.584, 21.32], [2.177, 8.679, 23.273], [7.018, 2.105, 21.32], [2.109, 10.048, 18.2], [0.822, 6.954, 23.033], [1.919, 6.843, 21.335], [2.566, 5.111, 19.516], [6.23, 7.208, 19.414], [1.164, 3.59, 17.322], [2.088, 5.059, 23.343], [1.18, 3.582, 19.347], [1.324, 4.538, 15.068], [9.388, 1.934, 16.359], [8.781, 8.757, 18.025], [4.64, 7.432, 18.102], [8.916, 5.271, 21.574], [4.185, 4.053, 14.497], [8.592, 2.013, 18.171], [3.931, 5.234, 16.652], [1.05, 6.79, 19.481], [3.22, 5.204, 21.634], [0.708, 3.416, 23.014], [3.187, 6.62, 14.397], [8.578, 8.571, 21.98], [10.092, 1.451, 23.301], [3.13, 10.359, 15.074], [10.363, 5.15, 19.828], [7.441, 8.977, 19.593], [7.576, 10.364, 21.977], [2.964, 3.607, 16.144], [10.112, 5.242, 23.354], [2.907, 8.639, 16.361], [5.593, 8.419, 21.196], [7.641, 6.827, 20.945], [2.91, 8.155, 19.73], [4.138, 6.795, 22.695], [4.504, 10.552, 21.881], [2.088, 1.756, 19.735], [5.736, 5.229, 18.495], [5.029, 6.026, 14.846], [4.849, 10.002, 18.711], [7.183, 0.824, 18.846], [0.884, 10.301, 22.907], [0.678, 7.294, 14.714], [9.262, 4.706, 16.491], [8.456, 4.91, 15.029], [10.388, 2.7, 12.446], [0.227, 4.296, 16.231], [9.207, 4.766, 13.803], [5.063, 1.902, 19.748], [6.823, 2.792, 17.246], [9.547, 4.259, 12.477], [3.395, 1.819, 14.671], [5.165, 10.537, 15.934], [5.287, 2.396, 12.696], [10.206, 8.773, 16.486], [1.217, 7.913, 16.257], [4.415, 5.864, 17.928], [6.419, 9.444, 15.197], [3.505, 8.911, 18.204], [1.636, 5.979, 14.057], [3.774, 2.285, 17.315], [6.92, 5.193, 15.536]]}, "run_times": ["melt and quench of 2 cells with the learned potential PET-MAD, 64 runs (164 atoms): 3,076 to 6,267 s each on 4 vCPUs (AMD EPYC).", "r²SCAN relaxation, 128 runs (164 atoms): 103 to 547 s each on 16 vCPUs (AMD EPYC, Intel Xeon).", "HSE06 single point, 4 runs (164 atoms): 415 to 1,285 s each on 16 vCPUs (AMD EPYC, Intel Xeon)."]}